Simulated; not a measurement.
{"formula": "Lu2O3", "space_group": "R-3c", "property": "electric field gradients and quadrupole couplings", "method": {"name": "r²SCAN", "program": "dft", "known_error": "In our tests on 74 crystals, 83 quadrupole couplings of various elements lay typically 10% from the measured ones, and within 25% four times in five, though small ones can be far off."}, "notes": ["The gradients are for atoms at rest. Vzz is the tensor's principal value of largest size. A coupling is the size of eQVzz/h, for the isotope's tabulated quadrupole moment Q (Stone, IAEA, INDC(NDS)-0833, 2021).", "Spin–orbit coupling is left out, which can move the gradients at and beside Lu. In our tests it moved some heavy elements' by next to nothing, and Bi's in Bi₂Se₃ by over half.", "The remaining notes are on the crystal's structure and ground state.", "The gap in r²SCAN is typically 20 to 30% too narrow, by our tests."], "caution": "The crystal's structure or ground state is in some doubt; see the notes after the results.", "values": {"sites": {"Lu": {"Vzz_1e21_V_per_m2": 11.1, "asymmetry": 0.0, "isotope": "175Lu", "quadrupole_coupling_size_MHz": 935, "highest_NQR_line_MHz": 200}, "O": {"Vzz_1e21_V_per_m2": -0.81, "asymmetry": 0.03, "Vzz_axis": "at 48° to its shortest bond (to Lu)", "isotope": "17O", "quadrupole_coupling_size_MHz": 0.504, "highest_NQR_line_MHz": 0.151}}}, "structure": {"cell": {"a": 5.631, "c": 14.852}, "sites": [["Lu", "12c", 0, 0, 0.1426], ["O", "18e", 0.2946, 0, 0.25]], "relaxed_in": "r²SCAN", "starting_structure": "a calculated one from the Alexandria database"}, "ground_state": {"method": "r²SCAN", "program": "dft", "energy_above_hull_meV_per_atom": 44, "magnetic_order": "none"}, "notes_on_the_results": {"notes": ["Among the atoms of O, Vzz lies along 3 different directions.", "By Löwdin's projections, O's p orbital along the axis of Vzz holds 1.69 electrons, and the two across it 1.66 each on average. These counts move charge from anions to cations, so they compare only between sites with like neighbours, and to about 0.03 electron. In our tests an imbalance of under 0.2 electron followed the gradient poorly.", "The remaining notes are on the crystal's structure and ground state.", "The crystal lies 44 meV per atom above another structure of this formula, a measured one (COD 1537844) in space group Ia-3."]}, "run_times": {"this_property": ["r²SCAN single point with electric field gradients (10 atoms, 7×7×7 k-mesh): 9 s on 4 vCPUs (AMD EPYC).", "r²SCAN single point (10 atoms, 7×7×7 k-mesh): 14 s on 4 vCPUs (AMD EPYC).", "Together these used 92 vCPU-seconds."]}}